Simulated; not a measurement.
{"formula": "Ba2CaB2S6", "space_group": "C2/m", "property": "lattice thermal conductivity", "of": {"temperature_K": 300}, "method": {"name": "the phonons' Boltzmann equation with three-phonon, four-phonon and isotope scattering, and wave-like tunnelling between branches, on forces from r²SCAN", "program": "The DFT code, phono3py 4.13 and FourPhonon 1.3, with our own scripts for the force constants", "known_error": "In our test of r²SCAN near 300 K on 44 crystals that are bonded in three dimensions, it lay typically 13% above single crystals' measured values and 50% above polycrystals', and one in ten was off by a factor of 2."}, "notes": ["The crystal is taken as perfectly ordered, and any mixing of its elements on one kind of site, as in a solid solution, would usually lower the conductivity, and greatly if their masses differ widely.", "The conductivity is a mean over directions, for the perfect lattice as it is at 0 K, whether or not that survives to this temperature.", "The force constants were fitted to the forces in 128 randomly displaced supercells, with Born charges found by perturbation theory with r²SCAN.", "The strongest bonds set the cubic forces' share, which says little of a loosely held atom.", "The carriers' medians are weighted by the heat that each mode carries, and that of the free path needn't be the product of the other two. These medians follow whichever modes still carry the heat, so more scattering can raise them.", "Branches are counted from the lowest at each wavevector.", "The phonons' mesh has 810 wavevectors, and a listed mode's share of the heat is that of all its equivalent wavevectors together. The modes nearest Γ also stand for the longer waves that the mesh misses, so their shares, and those of the lowest frequencies, depend on the mesh.", "Tunnelling between branches is in the conductivity, and is left out of the shares of the heat and of the medians.", "An element's sites are numbered in the order in which the structure lists them.", "Wavevectors q are in the reciprocal axes of the conventional cell.", "The remaining notes are on the crystal's structure and ground state.", "The gap in r²SCAN is typically 20 to 30% too narrow, by our tests."], "values": {"conductivity_W_per_m_K": 1.3, "conductivity_by_axis_W_per_m_K": {"a": 1.5, "b": 1.3, "c": 1.1}, "principal_conductivities_W_per_m_K": [1.1, 1.3, 1.6], "isotopically_pure_conductivity_W_per_m_K": 1.3, "conductivity_in_100_nm_grains_W_per_m_K": 0.99, "conductivity_by_axis_within_one_100_nm_grain_W_per_m_K": {"a": 1.1, "b": 1.1, "c": 0.83}, "frequency_below_which_heat_is_carried_in_100_nm_grains_cm-1": {"50%": 43, "90%": 178}, "percent_of_heat_by_the_lowest_three_branches_in_100_nm_grains": 62, "lattice_thermal_diffusivity_mm2_per_s": 0.91, "isochoric_heat_capacity_MJ_per_m3_K": 1.44, "heat_carriers": {"median_free_path_nm": 20, "median_speed_km_per_s": 2.2, "median_lifetime_ps": 7.8, "percent_of_heat_capacity_that_carries_half_the_heat": 0.57}, "frequency_below_which_heat_is_carried_cm-1": {"50%": 35, "90%": 145}, "percent_of_heat_by_frequency_cm-1": {"0 to 25": 31, "25 to 50": 38, "50 to 75": 9, "75 to 100": 6, "100 to 125": 4, "125 to 150": 3, "150 to 175": 2, "175 to 200": 2, "200 to 225": 1, "over 225": 4}, "percent_of_heat_by_branch": {"1": 25, "2": 28, "3": 18, "4": 3, "5": 2, "6": 3, "7 to 33": 20}, "modes_that_carry_the_most_heat": [{"branch": 2, "at": "q = (0, 0, 1/9)", "equivalent_wavevectors": 2, "frequency_cm-1": 12, "speed_km_per_s": 2.9, "lifetime_ps": 180, "percent_of_heat": 8.6}, {"branch": 2, "at": "q = (1/5, 0, −1/9)", "equivalent_wavevectors": 2, "frequency_cm-1": 17, "speed_km_per_s": 2.8, "lifetime_ps": 57, "percent_of_heat": 2.8}, {"branch": 1, "at": "q = (1/5, 1/9, −1/9)", "equivalent_wavevectors": 4, "frequency_cm-1": 18, "speed_km_per_s": 2.6, "lifetime_ps": 36, "percent_of_heat": 2.6}, {"branch": 3, "at": "q = (0, 0, 1/9)", "equivalent_wavevectors": 2, "frequency_cm-1": 20, "speed_km_per_s": 3.8, "lifetime_ps": 31, "percent_of_heat": 2.5}, {"branch": 3, "at": "q = (0, 1/9, 0)", "equivalent_wavevectors": 2, "frequency_cm-1": 31, "speed_km_per_s": 5.1, "lifetime_ps": 13, "percent_of_heat": 2.1}, {"branch": 3, "at": "q = (1/5, 0, −1/9)", "equivalent_wavevectors": 2, "frequency_cm-1": 30, "speed_km_per_s": 5.1, "lifetime_ps": 13, "percent_of_heat": 2.1}, {"branch": 3, "at": "q = (1/5, 0, 0)", "equivalent_wavevectors": 2, "frequency_cm-1": 35, "speed_km_per_s": 5.2, "lifetime_ps": 12, "percent_of_heat": 1.9}, {"branch": 1, "at": "q = (0, 1/9, 1/9)", "equivalent_wavevectors": 4, "frequency_cm-1": 19, "speed_km_per_s": 2.7, "lifetime_ps": 25, "percent_of_heat": 1.9}], "heat_capacity_weighted_anharmonic_linewidth_percent_of_frequency": 3.6, "cubic_forces_at_classical_thermal_displacements_percent_of_harmonic": 18, "four_phonon_percent_of_heat_carrying_phonons_scattering": 13, "tunnelling_percent_of_conductivity": 12}, "structure": {"cell": {"a": 11.569, "b": 6.582, "c": 8.014, "beta": 119.38}, "sites": [["Ba", "4i", 0.2086, 0, 0.7064], ["Ca", "2a", 0, 0, 0], ["B", "4i", 0.4525, 0, 0.2498], ["S", "4i", 0.2747, 0, 0.1555], ["S", "8j", 0.0442, 0.2624, 0.2982]], "relaxed_in": "r²SCAN", "starting_structure": "a calculated one from the Open Quantum Materials Database"}, "ground_state": {"method": "r²SCAN", "program": "dft", "energy_above_hull_meV_per_atom": 31, "magnetic_order": "none"}, "notes_on_the_results": {"notes": ["The direction of the lowest principal value lies 13° from the normal to a and b.", "The conductivity would be 16% higher without four-phonon scattering, and unchanged in the relaxation-time approximation.", "Our own correction for the longest sound waves, which phono3py's mesh samples poorly, gives 14% of the conductivity.", "The grains' walls are taken to scatter every phonon. The conductivity in grains includes 0.16 W/(m K) of tunnelling, which was calculated again with the walls' scattering added to the modes' widths. The values by axis within one grain include tunnelling.", "Tunnelling isn't calculated again for the mean values without four-phonon scattering and with one isotope of each element, but is held at 0.16 W/(m K).", "By the fitted force constants, the lowest optical mode at Γ is 53 cm⁻¹, moving the atoms mostly along b, with 81% of its kinetic energy on Ba and 18% on S (17% on S2); and the lowest mode of the waves that double the cell, at q = (1/2, 1/2, 0), is 35 cm⁻¹, moving the atoms mostly along c, with 57% of its kinetic energy on Ba and 34% on S (27% on S2). Under 40 cm⁻¹ the fit can be off by tens of cm⁻¹, and can hide a weak instability. A mode can be low because its atoms are heavy, so these shares needn't show which atom is held most loosely.", "A separate calculation of its harmonic spectrum, by frozen waves, found no imaginary mode at its own wavevectors."]}, "run_times": {"this_property": ["Drawing of randomly displaced supercells: 2 s on 4 vCPUs (AMD EPYC).", "r²SCAN single point, 114 runs: from 6 s (44 atoms, 2×2×2 k-mesh) to 14 s (55 atoms, 2×2×2 k-mesh) on 16 vCPUs, summing to 18 min.", "r²SCAN single point, 18 runs (33 atoms): from 13 s (6 k-points) to 19 s (2×2×2 k-mesh) on 4 vCPUs (AMD EPYC), summing to 4.5 min.", "r²SCAN DFPT permittivity and Born charges with their ground state (11 atoms, 60 k-points, further k-points of its own for the field's response): 12 s on 16 vCPUs (AMD EPYC).", "phono3py and FourPhonon, phonon Boltzmann transport with three-phonon scattering and randomly sampled four-phonon processes, after a fit of force constants to given forces (11 atoms, 810 three-phonon q-points): 4.8 min on 16 vCPUs (AMD EPYC).", "Together these used 6.4 vCPU-hours."]}}